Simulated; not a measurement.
{"formula": "Y4FeGa12", "space_group": "Im-3m", "property": "relaxed structure and formation energy", "method": {"name": "r²SCAN", "program": "dft", "known_error": "On magnetic metals in our tests, it missed measured formation enthalpies by 0.08 eV per atom and volumes by 2% on average. Its competing phases and elements may have used one too. Put on one zero, their energies agreed within 0.13 meV per atom in nine of ten, but about one magnetic run in fifty ended in another state."}, "notes": ["A learned potential took the relaxation's first steps, and DFT finished it. No distortion of lower symmetry was looked for, except any that an order of spins or orbitals brings, so the crystal may be unstable against one.", "The hull is built from a list of measured and predicted phases of these elements, in the same method. Most of those were relaxed by a learned potential and then loosely by DFT, which in a few left the potential's cell as it was.", "In our tests the cohesive energies of 22 transition metals missed by 0.4 eV per atom on average, and a compound carries its elements' errors in proportion.", "The states at the Fermi level are averaged over about 0.1 eV.", "A label such as Ga1 counts that element's sites, in the structure's order.", "Our list of phases has no other structure of this formula, so none was compared.", "r²SCAN puts the magnetic metals Cr, Fe and Co too low in energy beside many of their compounds, so one that has been made can seem unstable, most of all where that element is among its competing phases. In our tests, the formation energies of CoSb, Co₂P, Zr₂Co, HfCo₂, FeGe, FeSi and Cr₃Si lay about 0.1 to 0.2 eV per atom above measured ones, but those of Pt's alloys with Cr or Fe (CrPt₃, FePt, FePt₃ and Fe₃Pt) lay about as far below.", "r²SCAN can give a metal moments that are too large, or that the real one lacks, and can choose the wrong order."], "structure": {"cell": {"a": 8.553}, "sites": [["Y", "8c", 0.25, 0.25, 0.25], ["Fe", "2a", 0, 0, 0], ["Ga", "12d", 0.25, 0, 0.5], ["Ga", "12e", 0.2898, 0, 0]], "relaxed_in": "r²SCAN", "before_relaxation": {"source": "a measured one from the Crystallography Open Database", "space_group": "Im-3m", "cell": {"a": 8.565}, "sites": [["Y", "8c", 0.25, 0.25, 0.25], ["Fe", "2a", 0, 0, 0], ["Ga", "12d", 0.25, 0, 0.5], ["Ga", "12e", 0.2848, 0, 0]]}}, "values": {"formation_energy_eV_per_atom": -0.552, "energy_above_hull_meV_per_atom": 21, "cohesive_energy_eV_per_atom": 3.8, "band_gap_eV": 0.0, "states_at_fermi_level_per_eV_per_atom": 0.26, "unenhanced_sommerfeld_coefficient_mJ_per_K2_per_mol_of_atoms": 0.62, "density_g_per_cm3": 6.62, "volume_Å3_per_atom": 18.4, "magnetic_order": "ferromagnetic", "kind_of_order_is_decided_in_this_method": true, "net_moment_μB_per_formula_unit": 1.9, "dimensions_of_bonding": 3, "is_polar": false, "nearest_neighbours_Å": {"Fe–Ga": 2.48, "Ga–Ga": 2.79, "Y–Ga": 3.02}, "neighbours": {"Y": "12 Ga (6 at 3.02 and 6 at 3.04 Å) [cuboctahedron]", "Fe": "6 Ga at 2.48 Å [octahedron]", "Ga1": "8 Ga (4 at 2.79 and 4 at 3.02 Å) and 4 Y at 3.02 Å [cuboctahedron]", "Ga2": "1 Fe at 2.48 Å, 4 Ga at 2.79 Å and 4 Y at 3.04 Å"}, "shortest_distances_of_other_pairs_Å": {"Y–Fe": 3.7}, "lowest_mixture_of_other_formulas": [{"formula": "Y2Ga5", "space_group": "C2/m", "share_of_atoms": 0.412, "formation_energy_eV_per_atom": -0.669, "structure_is_by_analogy": true}, {"formula": "YGa2", "space_group": "P6/mmm", "share_of_atoms": 0.353, "formation_energy_eV_per_atom": -0.773, "structure_is_from": "the Materials Project"}, {"formula": "FeGa3", "space_group": "P4_2/mnm", "share_of_atoms": 0.235, "formation_energy_eV_per_atom": -0.103, "structure_is_from": "the Materials Project"}], "energy_above_that_mixture_meV_per_atom": 21}, "measured": ["Measured at 298 K: a = 8.565 Å (Drake et al., Inorganic Chemistry, 2009; COD 4314511). The relaxed volume is 0.4% smaller. In the measured cell, the relaxed fractional coordinates put every atom within 0.05 Å of its measured place.", "The measured magnetic order is ferromagnetic, weak and itinerant, on flux-grown crystals, at low temperature (Drake et al., Inorganic Chemistry, 2010).", "The measured Curie temperature is 36 K, on flux-grown crystals (Drake et al., Inorganic Chemistry, 2010).", "A real order can be non-collinear, or repeat over a longer distance than any of the few arrangements that are calculated.", "Measured: volume 18.48 Å³/atom (298 K, diffraction)."], "notes_on_the_results": {"notes": ["The formation energy is relative to hcp Y (ferromagnetic in r²SCAN, unlike the real metal; the moments lower it by about 40 meV per atom), ferromagnetic bcc Fe and α-Ga.", "The relaxed crystal is itself among the listed phases, one from the Materials Project, and the Materials Project or the COD lists a sample in its space group."]}, "run_times": {"relaxation_and_ground_state": ["r²SCAN single point, 3 runs (17 atoms): from 10 s (3×3×3 k-mesh, spin-polarised) to 18 s (6×6×6 k-mesh, spin-polarised, light settings) on 4 vCPUs (AMD EPYC), summing to 39 s.", "r²SCAN single point, 7 runs (spin-polarised): from 10 s (17 atoms, 256 k-points) to 98 s (68 atoms, 64 k-points, light settings) on 16 vCPUs (AMD EPYC), summing to 4.2 min.", "r²SCAN relaxation, 2 runs (spin-polarised): 10 s (17 atoms, 5×5×5 k-mesh, 4 steps) and 58 s (34 atoms, 75 k-points, 5 steps) on 16 vCPUs (AMD EPYC).", "r²SCAN relaxation, 2 runs (34 atoms, spin-polarised): 11 min (144 k-points, 4 steps) and 15 min (75 k-points, 5 steps) on 32 vCPUs (AMD EPYC).", "r²SCAN single point, 2 runs (34 atoms, 144 k-points, spin-polarised): 8.0 to 9.8 min each on 32 vCPUs (AMD EPYC).", "r²SCAN single point with band energies (17 atoms, 256 k-points, bands at 47 k-points, spin-polarised): 19 s on 16 vCPUs (AMD EPYC).", "Together these used 25 vCPU-hours."]}}